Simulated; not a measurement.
{"material": "amorphous SiO₂/largely crystalline HfO₂ with an oxide layer of 50% Al and 50% Tc", "family": "dipole layers between amorphous silica and largely crystalline hafnia", "design": {"dopant": "Tc", "codopant": "Al", "share": 50}, "added_cations_1e14_per_cm2": {"Al": 3.63, "Tc": 3.63}, "method": "Learned potentials made this structure. NEP89 quenched the two films, and PET-MAD relaxed them, and then, with every mass set to 25 u, melted the middle of the stack at 5000 K, held it at 3200 K for 4.5 ps, cooled it to 1400 K in 9 ps and then to 100 K, and relaxed it. r²SCAN at 500 eV (PAW, Γ point, dipole correction) then relaxed it for up to 12 steps, towards 0.12 eV/Å. Atoms tagged 0 stayed where the potentials put them, and those tagged 2 moved as one body. The undoped stacks' and crystalline oxides' values were calculated beforehand in the DFT code, with the same PAW files. A threshold shift is the vacuum step of a blank, which is the same stack with a layer of HfO₂, less this stack's. In trials with Tc alone, no chain of bonds joined the silica to the hafnia in 8 of 11 cells. The shift of such a cell is that of two separate faces with the oxide between them, and not of a bonded gate stack.", "check_against_measurements": "This method missed its check: for six elements, differences between mean shifts were 0.32 V off, where 0.25 was allowed and predicting no change gives 0.44. That supports a large change's direction, and not its size. The other quantities are unchecked. Measured with Al alone, in other stacks: +40 mV for each 10¹⁴/cm² (Suarez-Segovia et al., IEEE Electron Device Letters), and +0.12 V for 0.56 nm of its oxide (Zheng et al., IEEE Transactions on Electron Devices, 2022). No measured shift was compared for Tc.", "limits": "There is no silicon channel, gate metal or fixed charge, and the layer was put at the interface by hand. The potentials have no explicit long-range electrostatics. PET-MAD's energies favour large dipoles more than r²SCAN's do, so it probably exaggerates differences between layers. The slab's free faces can set its gap. The melt's height is fixed by an assumed volume for each oxide, which the added thickness mostly repeats.", "note": "This is one small glass. Its step scatters from glass to glass by 0.6 to 1.2 V, depending on the layer, so only the mean of many is a prediction. A state's shares are as the DFT code divides it among the atoms, and another division would give other shares.", "zero_of_the_shifts": "The blank only adds HfO₂ to HfO₂, which should shift nothing, yet its vacuum step lies 0.26 ± 0.05 V from that of the stack with no layer, for an unknown cause. So the zero of these shifts is unsure by about that much, and those from the blank were mostly more negative than the measured ones.", "r2SCAN": {"vacuum_step_hafnia_less_silica_eV": -0.331, "slab_gap_eV": 0.429, "highest_filled_state_shares": {"O": 0.95, "Si": 0.0, "Hf": 0.04, "Tc": 0.0, "Al": 0.01}, "lowest_empty_state_shares": {"O": 0.49, "Si": 0.01, "Hf": 0.0, "Tc": 0.49, "Al": 0.01}, "threshold_shift_V": -1.575, "largest_force_left_eV_per_angstrom": 0.077, "dopants": {"Al": {"effective_coordination_number": 3.6, "oxygen_bond_angstrom": 1.743, "share_of_its_oxygens_on_Si": 0.57, "share_of_its_oxygens_on_Hf": 0.14}, "Tc": {"effective_coordination_number": 3.91, "oxygen_bond_angstrom": 1.724, "share_of_its_oxygens_on_Si": 0.12, "share_of_its_oxygens_on_Hf": 0.31}}, "Si_O_Si_bridges": 42, "oxygens_on_one_Si": 12, "O_O_bonds": 0}, "structure_from_the_learned_potentials": {"cell_angstrom": [10.5, 10.5, 31.0], "elements": "O O O O O Si O Si O O O O Si O Si O Si O Si O O O O Si O Si Si Si O Si O O O Si O Si Si O Si Si O O Si O O Si O Si O O O O O O O Si Si O O O O Si O O O O O O Si O O Si O Hf O O O O Hf Hf O O Hf O O Hf O O Hf O Hf O O O O O Hf O Hf O O O O O O O Hf O O O Hf Hf Hf O O Hf O Hf Hf O O O Hf Hf Hf O O O O O O Hf Hf Hf O O Hf O O O O O O Hf O O Tc O O O Al O Tc O O O O O Tc O Al Al O O O O O O Tc Al O O", "tags": "0001011101010110011000000001011011100000001011011100110001011111101111011222212112112211212122221211222212212112211212122211112221121112111112121111111111111111111111111111", "positions_angstrom": [[1.98, 3.914, 8.24], [7.871, 2.614, 8.358], [5.545, 5.747, 6.862], [4.335, 7.205, 9.724], [4.013, 0.08, 6.282], [2.519, 5.522, 16.893], [3.894, 4.937, 10.908], [7.049, 4.686, 11.589], [9.98, 6.447, 5.48], [6.415, 6.426, 14.886], [4.756, 4.007, 8.63], [8.726, 7.652, 13.492], [0.583, 4.335, 8.97], [5.639, 9.001, 10.92], [4.476, 9.952, 11.616], [0.914, 9.46, 9.22], [7.845, 2.907, 6.743], [5.303, 8.166, 18.108], [1.979, 0.036, 9.822], [8.814, 4.104, 6.222], [8.344, 1.584, 5.908], [6.611, 7.559, 8.539], [1.002, 4.284, 5.826], [5.262, 9.753, 6.898], [1.362, 9.98, 6.706], [8.335, 0.04, 6.43], [10.143, 5.045, 6.321], [10.075, 0.786, 11.579], [5.351, 8.254, 6.275], [4.536, 6.37, 11.124], [9.698, 9.72, 11.925], [2.798, 0.661, 8.534], [10.228, 1.621, 12.937], [9.927, 8.816, 13.306], [5.139, 0.918, 11.566], [9.176, 7.733, 6.119], [5.084, 4.227, 7.06], [10.095, 8.07, 7.415], [2.203, 3.553, 6.652], [0.196, 9.522, 7.771], [6.27, 3.27, 6.492], [4.989, 9.603, 8.485], [4.732, 2.469, 11.571], [9.394, 0.018, 7.685], [8.871, 1.464, 10.662], [3.241, 4.064, 9.733], [2.123, 1.965, 6.347], [5.307, 5.744, 15.899], [0.978, 8.235, 13.177], [6.145, 6.013, 11.246], [6.756, 10.362, 6.769], [8.835, 9.25, 5.501], [3.843, 9.555, 13.043], [6.059, 3.382, 11.621], [10.26, 2.956, 9.142], [2.582, 0.539, 6.934], [6.294, 7.138, 6.992], [3.108, 9.785, 10.695], [7.734, 7.048, 6.311], [3.706, 7.014, 12.336], [8.2, 4.129, 10.528], [7.956, 6.314, 14.135], [7.769, 5.154, 12.975], [5.769, 5.622, 17.44], [1.017, 0.926, 10.773], [10.331, 5.324, 7.923], [3.551, 2.601, 10.442], [1.579, 4.701, 10.215], [8.73, 2.778, 9.731], [4.967, 4.216, 15.186], [3.7, 4.014, 6.244], [5.448, 8.354, 9.426], [0.204, 10.361, 19.86], [1.918, 7.303, 23.992], [5.415, 0.62, 25.52], [0.167, 0.934, 23.693], [5.414, 3.427, 25.458], [2.066, 4.848, 21.366], [8.918, 2.053, 23.987], [5.238, 1.11, 19.954], [5.425, 2.374, 21.842], [1.915, 0.62, 25.515], [3.68, 3.616, 21.439], [5.146, 4.828, 20.813], [5.419, 8.68, 25.466], [5.418, 7.304, 23.996], [3.683, 2.39, 19.886], [1.96, 10.028, 21.624], [3.668, 9.969, 25.091], [1.909, 7.548, 21.838], [0.169, 9.971, 25.089], [7.356, 4.931, 19.699], [3.667, 0.935, 23.7], [8.918, 5.868, 25.517], [5.413, 5.867, 25.519], [7.171, 8.712, 23.514], [1.908, 1.026, 20.03], [0.167, 6.187, 23.698], [9.047, 1.04, 20.156], [5.466, 7.653, 21.945], [1.916, 5.867, 25.513], [3.667, 6.187, 23.697], [1.914, 3.428, 25.452], [7.167, 6.188, 23.704], [0.104, 2.354, 19.944], [3.661, 3.457, 23.502], [0.165, 4.716, 25.082], [7.162, 7.423, 19.851], [0.167, 8.708, 23.511], [8.901, 4.769, 21.67], [0.201, 3.718, 21.358], [3.663, 4.717, 25.084], [5.416, 2.053, 23.99], [8.817, 10.055, 21.549], [0.13, 5.118, 19.816], [7.168, 9.97, 25.096], [7.148, 1.999, 19.908], [1.916, 2.052, 23.984], [7.17, 8.741, 21.43], [1.92, 8.678, 25.461], [8.916, 3.429, 25.456], [0.162, 3.458, 23.499], [1.828, 6.385, 20.071], [5.574, 6.238, 19.352], [0.222, 8.994, 21.391], [2.993, 9.453, 17.224], [7.165, 3.461, 23.504], [7.167, 0.938, 23.706], [8.919, 8.68, 25.469], [7.696, 8.767, 16.509], [7.167, 3.164, 17.094], [7.165, 4.718, 25.088], [7.17, 3.594, 21.254], [3.725, 8.843, 21.346], [8.913, 7.486, 21.842], [8.922, 0.621, 25.517], [8.932, 6.182, 20.209], [1.902, 2.319, 21.822], [5.39, 0.545, 17.955], [8.39, 1.889, 15.17], [8.968, 1.379, 17.926], [3.676, 8.711, 23.51], [3.749, 7.308, 20.036], [8.918, 7.306, 23.997], [8.928, 5.771, 15.273], [3.724, 6.255, 15.986], [4.669, 9.538, 17.265], [2.945, 1.855, 15.254], [8.157, 9.669, 19.062], [9.695, 4.012, 17.17], [9.976, 1.093, 14.552], [5.153, 9.431, 15.669], [8.752, 8.601, 17.792], [9.044, 6.767, 17.936], [5.704, 10.09, 21.179], [4.106, 2.715, 13.069], [2.265, 4.402, 13.952], [9.847, 9.861, 14.538], [3.432, 3.415, 14.582], [0.168, 7.628, 19.89], [9.893, 5.731, 16.667], [1.765, 2.238, 16.667], [2.829, 5.594, 18.468], [10.186, 9.235, 17.255], [1.063, 6.12, 16.576], [0.259, 1.965, 15.848], [3.624, 10.281, 19.848], [2.538, 3.902, 16.481], [8.698, 2.597, 16.76], [2.67, 8.273, 12.882], [1.961, 1.403, 18.108], [8.874, 2.294, 21.818]]}, "structure_after_r2SCAN": {"cell_angstrom": [10.5, 10.5, 31.0], "elements": "O O O O O Si O Si O O O O Si O Si O Si O Si O O O O Si O Si Si Si O Si O O O Si O Si Si O Si Si O O Si O O Si O Si O O O O O O O Si Si O O O O Si O O O O O O Si O O Si O Hf O O O O Hf Hf O O Hf O O Hf O O Hf O Hf O O O O O Hf O Hf O O O O O O O Hf O O O Hf Hf Hf O O Hf O Hf Hf O O O Hf Hf Hf O O O O O O Hf Hf Hf O O Hf O O O O O O Hf O O Tc O O O Al O Tc O O O O O Tc O Al Al O O O O O O Tc Al O O", "tags": "0001011101010110011000000001011011100000001011011100110001011111101111011222212112112211212122221211222212212112211212122211112221121112111112121111111111111111111111111111", "positions_angstrom": [[1.98, 3.914, 8.24], [7.871, 2.614, 8.358], [5.545, 5.747, 6.862], [4.334, 7.228, 9.71], [4.013, 0.08, 6.282], [2.835, 5.696, 16.628], [3.913, 4.961, 10.904], [7.153, 4.759, 11.489], [9.98, 6.447, 5.48], [6.699, 6.546, 14.773], [4.756, 4.007, 8.63], [8.92, 7.729, 13.381], [0.583, 4.335, 8.97], [5.69, 9.009, 10.893], [4.55, 9.99, 11.572], [0.914, 9.46, 9.22], [7.845, 2.907, 6.743], [5.973, 8.367, 17.863], [1.994, 0.031, 9.814], [8.814, 4.104, 6.222], [8.344, 1.584, 5.908], [6.611, 7.559, 8.539], [1.002, 4.284, 5.826], [5.262, 9.753, 6.898], [1.362, 9.98, 6.706], [8.335, 0.04, 6.43], [10.143, 5.045, 6.321], [10.134, 0.871, 11.533], [5.351, 8.254, 6.275], [4.58, 6.386, 11.097], [9.792, 9.803, 11.86], [2.798, 0.661, 8.534], [10.372, 1.718, 12.863], [10.099, 8.902, 13.216], [5.234, 0.942, 11.435], [9.176, 7.733, 6.119], [5.084, 4.227, 7.06], [10.095, 8.07, 7.415], [2.203, 3.553, 6.652], [0.196, 9.522, 7.771], [6.27, 3.27, 6.492], [4.989, 9.603, 8.485], [4.869, 2.498, 11.439], [9.394, 0.018, 7.685], [8.87, 1.524, 10.68], [3.242, 4.086, 9.735], [2.123, 1.965, 6.347], [5.651, 5.875, 15.824], [1.124, 8.294, 13.053], [6.19, 6.041, 11.173], [6.756, 10.362, 6.769], [8.835, 9.25, 5.501], [3.972, 9.622, 13.024], [6.194, 3.416, 11.44], [10.26, 2.956, 9.142], [2.582, 0.539, 6.934], [6.294, 7.138, 6.992], [3.136, 9.809, 10.709], [7.734, 7.048, 6.311], [3.836, 7.053, 12.341], [8.301, 4.227, 10.429], [8.192, 6.383, 14.006], [7.91, 5.235, 12.845], [6.113, 5.756, 17.348], [1.05, 0.995, 10.69], [10.331, 5.324, 7.923], [3.582, 2.626, 10.442], [1.588, 4.713, 10.209], [8.74, 2.808, 9.712], [5.331, 4.29, 15.144], [3.7, 4.014, 6.244], [5.463, 8.36, 9.415], [0.827, 10.546, 19.733], [2.545, 7.474, 23.832], [6.042, 0.791, 25.36], [0.794, 1.104, 23.534], [6.041, 3.598, 25.298], [2.688, 5.008, 21.163], [9.545, 2.224, 23.827], [5.861, 1.284, 19.825], [6.037, 2.534, 21.676], [2.542, 0.791, 25.355], [4.29, 3.779, 21.286], [5.756, 5.001, 20.684], [6.046, 8.851, 25.306], [6.046, 7.475, 23.837], [4.302, 2.555, 19.72], [2.594, 10.189, 21.457], [4.295, 10.14, 24.932], [2.523, 7.726, 21.661], [0.796, 10.142, 24.93], [7.946, 5.11, 19.549], [4.294, 1.105, 23.54], [9.545, 6.039, 25.357], [6.04, 6.037, 25.36], [7.798, 8.883, 23.355], [2.54, 1.188, 19.892], [0.794, 6.357, 23.538], [9.671, 1.222, 20.02], [6.088, 7.792, 21.751], [2.543, 6.038, 25.353], [4.294, 6.358, 23.537], [2.541, 3.598, 25.293], [7.794, 6.359, 23.545], [0.717, 2.541, 19.783], [4.288, 3.628, 23.343], [0.792, 4.887, 24.922], [7.792, 7.622, 19.678], [0.794, 8.878, 23.352], [9.495, 4.941, 21.523], [0.812, 3.886, 21.211], [4.29, 4.888, 24.924], [6.043, 2.224, 23.831], [9.428, 10.229, 21.394], [0.709, 5.293, 19.69], [7.796, 10.141, 24.936], [7.77, 2.17, 19.778], [2.543, 2.223, 23.824], [7.795, 8.914, 21.291], [2.548, 8.849, 25.301], [9.543, 3.6, 25.296], [0.789, 3.629, 23.339], [2.379, 6.565, 19.909], [6.188, 6.442, 19.275], [0.829, 9.172, 21.242], [3.734, 9.73, 16.92], [7.792, 3.632, 23.345], [7.794, 1.109, 23.546], [9.546, 8.85, 25.309], [8.406, 8.909, 16.355], [7.641, 3.351, 17.119], [7.792, 4.889, 24.929], [7.781, 3.763, 21.111], [4.342, 8.989, 21.17], [9.532, 7.66, 21.689], [9.549, 0.792, 25.357], [9.523, 6.343, 20.07], [2.524, 2.485, 21.663], [6.093, 0.743, 17.817], [8.716, 1.999, 15.132], [9.512, 1.562, 17.827], [4.303, 8.882, 23.35], [4.359, 7.433, 19.836], [9.546, 7.477, 23.837], [9.185, 5.797, 15.105], [4.087, 6.376, 15.766], [5.406, 9.775, 17.031], [3.351, 1.962, 15.204], [8.851, 9.819, 18.888], [10.202, 4.152, 16.979], [10.24, 1.174, 14.482], [5.976, 9.756, 15.455], [9.454, 8.747, 17.641], [9.638, 6.89, 17.753], [6.328, 10.25, 21.028], [4.432, 2.777, 13.011], [2.667, 4.478, 13.847], [10.099, 9.946, 14.447], [3.828, 3.498, 14.517], [0.733, 7.826, 19.71], [10.281, 5.844, 16.408], [2.115, 2.358, 16.558], [3.091, 5.862, 18.18], [10.902, 9.346, 17.096], [1.426, 6.253, 16.115], [0.646, 2.035, 15.701], [4.263, 10.44, 19.677], [2.887, 4.04, 16.316], [9.129, 2.757, 16.675], [2.816, 8.327, 12.862], [2.495, 1.549, 17.958], [9.507, 2.474, 21.666]]}, "run_times": ["melt and quench of 2 cells with the learned potential PET-MAD, 64 runs (172 atoms): 3,551 to 6,414 s each on 4 vCPUs (AMD EPYC, Intel Xeon).", "r²SCAN relaxation, 128 runs (172 atoms): 168 to 1,793 s each on 16 vCPUs (AMD EPYC, Intel Xeon).", "HSE06 single point, 2 runs (172 atoms): 1,101 to 1,253 s each on 16 vCPUs (AMD EPYC, Intel Xeon)."]}